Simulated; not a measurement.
{"film": "amorphous SiO₂ of ordinary density, built by bond switching", "gas": "HCl", "method": "Plane-wave PAW DFT in VASP 6.6.1, at Γ, in fixed periodic cells with one neutral molecule or atom of the gas. The learned potential PET-MAD-S 1.6, with D3, proposed the sites and paths, and chose the optimiser's steps. Any structure here was then relaxed on r²SCAN+rVV10's own forces, with a cutoff of 400 eV and VASP's standard PAW datasets for most non-metals. Those settings also gave the vibrations, and leave multiple bonds such as N₂'s about 1% too long. Energies are single points at those structures, with more accurate datasets and a cutoff of 600 eV, in r²SCAN+rVV10, rev-vdW-DF2, PBE0-D3(BJ) and r²SCAN. The last lacks long-range dispersion, and any of them may prefer another site or path than the first's. Spin is assumed to be absent. Energies have no zero-point or thermal term, unless they say so.", "cells": "The film is modelled by 5 periodic cells, with no surface, which were chosen from 12 for a low energy and a wide gap. Each was built from chosen groups, with no dangling bond, by Wooten, Winer and Weaire's bond switching on our own rough springs, at a chosen 2.2 g/cm³, so its chemistry is assumed, and a deposited film has more defects. The learned potential PET-MAD-S 1.6 then relaxed each, with or without a brief anneal, and kept whichever of 50 or more local disturbances lowered it, and r²SCAN+rVV10 relaxed it to zero stress. This case tried 5 of them, with their atoms relaxed again in VASP.", "check_against_measurements": "This case has no verdict of its own. r²SCAN+rVV10's medians, with zero-point energy, were compared with measurements by marks that were set beforehand. For He, Ne, H₂, O₂, Ar and N₂ in plain, melt-quenched amorphous SiO₂ they're 0.07 eV from silica glass's heats of solution on average, and five bind too strongly. That passes the mark of 0.1 eV, but is 64% of their mean size, so it shows little more than that they're small. SiO₂ of ordinary density that was built by bond switching does the same.", "known_errors": "These are in r²SCAN+rVV10, with percentages of the values' mean size. A case's cells scatter by 0.12 eV (33%) on average, as a standard deviation, so a median of five is itself rough. In cells of 22 films, nearly all of light elements, eight k-points, relaxing at the final settings, or single points in a second code (our DFT code) each moved the value by at most 0.006 eV (under 2%) on average, as did eight copies of the cell with one molecule, in the learned potential. A harder search from another seed found a site more than 0.05 eV lower in 1 of 30 cells, by 0.38 eV (57% of that one).", "film_alone": {"atoms_in_a_cell": {"Si": 36, "O": 72}, "density_g_per_cm3": 2.24, "median_gap_at_Γ_eV": {"r²SCAN+rVV10": 6.28, "rev-vdW-DF2": 5.5, "PBE0-D3(BJ)": 8.31, "r²SCAN": 6.41}}, "definitions": "A cell's energy of solution is that of moving one molecule or atom from the vacuum to the lowest site found in that cell, and is negative where it binds. The gas has to stay whole, with no new covalent bond, though it may bind to a metal's ion, and H₂O, NH₃, HF and H₂ to any cation. The potential relaxed it from dozens of starts in each cell, and r²SCAN+rVV10 from the lowest few of those. A real film also has rare sites that cells so small lack, which could hold the first of a gas more tightly. The gas's vibrations are harmonic, with the film held. One whose force constant is negative or under 0.05 eV/Å² is listed as soft, and is raised to that wherever it's used. The film's strain energy is that of its atoms as they stand, with the gas taken away, minus the relaxed film's. Two of the film's atoms count as bonded up to 0.33 Å beyond their covalent radii's sum, but not a metal to a metal, Si or Ge, nor two cations that only share an edge. A bond is listed as broken or made only if their distance also changes by more than 0.5 Å.", "cells_with_a_value": 5, "free_gas_in_r²SCAN+rVV10": {"bonds_Å": [1.277], "wavenumbers_per_cm": [2950]}, "median_energy_of_solution_eV": {"r²SCAN+rVV10": -0.44, "rev-vdW-DF2": -0.39, "PBE0-D3(BJ)": -0.43, "r²SCAN": -0.2}, "methods_with_dispersion_agree": {"on_the_sign": true, "spread_eV": 0.05, "as_a_percent_of_r²SCAN+rVV10's": 11}, "r²SCAN+rVV10's_median_with_the_gas's_zero-point_energy_eV": -0.39, "by_cell": {"cell 1": {"energy_above_the_free_gas_eV": {"r²SCAN+rVV10": -0.44, "rev-vdW-DF2": -0.41, "PBE0-D3(BJ)": -0.43, "r²SCAN": -0.2}, "r²SCAN+rVV10": {"zero-point_energy_above_the_free_gas's_eV": 0.05, "gas's_wavenumbers_per_cm": [30, 60, 110, 370, 430, 2760], "gas's_bonds_Å": [1.292], "nearest_contacts_Å": "H···O 1.95, H···Si 2.94, H···O 2.95, H···O 3.03, H···Si 3.08, Cl···O 3.28", "gas's_Bader_charge": -0.01, "from_its_centre_to_the_untouched_film's_nearest_atom_Å": 3.19, "film's_largest_move_Å": "O 0.05", "film's_strain_energy_eV": 0.02, "film's_bonds_changed": "none", "gas's_atoms_from_its_centre_Å": "Cl -0.02 0.02 -0.02; H 0.86 -0.68 0.61", "film's_atoms_within_4_Å_of_that_centre": "O 1.84 -1.94 1.73; O -2.66 1.92 -0.47; O -1.31 1.65 -2.64; O 2.52 2.23 0.97; O -0.35 -1.42 3.21; O 0.81 -2.74 -2.10; O 0.25 2.86 2.12; O -2.40 -0.82 -2.70; Si -2.03 2.76 -1.72; Si 1.78 2.43 2.42; Si 0.94 -2.37 3.02; O 2.98 -2.55 -0.49; O -2.87 -0.63 2.68"}}, "cell 2": {"energy_above_the_free_gas_eV": {"r²SCAN+rVV10": -0.46, "rev-vdW-DF2": -0.44, "PBE0-D3(BJ)": -0.46, "r²SCAN": -0.22}, "r²SCAN+rVV10": {"zero-point_energy_above_the_free_gas's_eV": 0.05, "gas's_wavenumbers_per_cm": [40, 50, 90, 320, 420, 2780], "gas's_bonds_Å": [1.291], "nearest_contacts_Å": "H···O 2.01, H···Si 3.00, H···Si 3.14, Cl···O 3.24, H···O 3.24, H···O 3.47", "gas's_Bader_charge": -0.01, "from_its_centre_to_the_untouched_film's_nearest_atom_Å": 3.26, "film's_largest_move_Å": "O 0.02", "film's_strain_energy_eV": 0.01, "film's_bonds_changed": "none", "gas's_atoms_from_its_centre_Å": "Cl 0.03 -0.02 -0.01; H -0.97 0.61 0.52", "film's_atoms_within_4_Å_of_that_centre": "O -2.70 1.52 1.01; O 2.31 -2.07 -1.03; O -1.09 -2.85 -1.97; O -0.37 -1.86 3.11; O 3.34 0.37 -1.44; O -0.11 -1.01 -3.56; O 2.66 2.60 -0.08; O 1.76 2.09 -2.61; O 3.15 1.10 1.95; Si 2.97 1.95 -1.53; O -2.53 -0.80 -2.89; O 1.55 -0.06 3.64; O -3.89 0.16 -0.82; Si -1.41 -1.89 -3.21"}}, "cell 3": {"energy_above_the_free_gas_eV": {"r²SCAN+rVV10": -0.38, "rev-vdW-DF2": -0.26, "PBE0-D3(BJ)": -0.35, "r²SCAN": -0.11}, "r²SCAN+rVV10": {"zero-point_energy_above_the_free_gas's_eV": 0.06, "gas's_wavenumbers_per_cm": [60, 100, 160, 420, 570, 2630], "gas's_bonds_Å": [1.299], "nearest_contacts_Å": "H···O 1.74, Cl···O 2.86, H···Si 2.86, H···Si 2.89, H···O 2.97, H···O 3.14", "gas's_Bader_charge": -0.01, "from_its_centre_to_the_untouched_film's_nearest_atom_Å": 2.74, "film's_largest_move_Å": "O 0.16", "film's_strain_energy_eV": 0.08, "film's_bonds_changed": "none", "gas's_atoms_from_its_centre_Å": "Cl 0.02 -0.02 -0.01; H -0.88 0.87 0.27", "film's_atoms_within_4_Å_of_that_centre": "O 1.96 -2.12 -0.16; O -2.13 1.90 0.90; O -0.11 1.42 -2.97; O -1.65 -1.45 2.48; O 3.35 0.06 -0.51; O 2.15 2.08 -1.79; O 0.86 -1.18 3.19; O -0.30 -3.49 0.26; O -3.49 -0.38 0.93; O 2.63 0.63 2.48; O -0.89 -0.99 -3.41; Si 1.14 -3.47 -0.46; Si 3.29 1.65 -0.74; Si -0.66 -0.87 3.60; Si 3.46 -1.52 -0.33; Si -3.02 -1.72 1.70; O -0.85 0.74 3.75; O 3.03 2.43 0.65; Si -3.62 1.21 0.99; O -0.14 3.78 1.19"}}, "cell 4": {"energy_above_the_free_gas_eV": {"r²SCAN+rVV10": -0.42, "rev-vdW-DF2": -0.36, "PBE0-D3(BJ)": -0.37, "r²SCAN": -0.14}, "r²SCAN+rVV10": {"zero-point_energy_above_the_free_gas's_eV": 0.05, "gas's_wavenumbers_per_cm": [60, 100, 130, 330, 480, 2710], "gas's_bonds_Å": [1.295], "nearest_contacts_Å": "H···O 1.89, H···Si 2.75, H···O 2.94, H···O 3.03, H···O 3.06, H···O 3.13", "gas's_Bader_charge": 0.0, "from_its_centre_to_the_untouched_film's_nearest_atom_Å": 3.1, "film's_largest_move_Å": "O 0.08", "film's_strain_energy_eV": 0.05, "film's_bonds_changed": "none", "gas's_atoms_from_its_centre_Å": "Cl 0.01 -0.03 -0.01; H -0.45 1.08 0.46", "film's_atoms_within_4_Å_of_that_centre": "O -1.48 2.65 0.67; O 2.99 0.23 -1.27; O 2.94 -1.03 0.95; O -2.72 -0.15 1.86; O 0.29 -3.29 -0.14; O -2.09 -2.53 0.81; O -0.69 -1.74 2.87; Si -2.13 -1.64 2.16; O -2.39 -0.79 -2.43; O -2.89 1.54 -1.27; Si 3.37 -1.18 -0.60; O 1.64 2.36 -2.21; Si -2.08 2.86 -0.84; O -0.81 3.15 -1.76; O 2.53 -2.41 -1.21; Si -1.31 -3.51 -0.22; O 1.32 2.30 2.74; O 0.85 0.02 3.87"}}, "cell 5": {"energy_above_the_free_gas_eV": {"r²SCAN+rVV10": -0.45, "rev-vdW-DF2": -0.39, "PBE0-D3(BJ)": -0.43, "r²SCAN": -0.2}, "r²SCAN+rVV10": {"zero-point_energy_above_the_free_gas's_eV": 0.05, "gas's_wavenumbers_per_cm": [40, 60, 120, 370, 440, 2730], "gas's_bonds_Å": [1.294], "nearest_contacts_Å": "H···O 1.93, H···O 2.77, H···Si 2.86, H···O 2.98, H···Si 3.03, H···O 3.11", "gas's_Bader_charge": -0.01, "from_its_centre_to_the_untouched_film's_nearest_atom_Å": 3.18, "film's_largest_move_Å": "O 0.05", "film's_strain_energy_eV": 0.02, "film's_bonds_changed": "none", "gas's_atoms_from_its_centre_Å": "Cl 0.01 0.03 0.00; H -0.53 -1.14 0.02", "film's_atoms_within_4_Å_of_that_centre": "O -1.65 -2.70 0.21; O 0.64 3.13 0.98; O -0.49 -2.05 -2.59; O 3.30 -0.55 0.79; O -2.55 -0.39 -2.38; O 2.79 2.13 -0.28; O 2.35 1.50 2.18; O -3.48 -0.78 0.02; Si -1.27 -0.81 -3.28; O -0.28 0.43 -3.59; Si 2.19 2.70 1.09; O -1.53 0.15 3.47; Si -3.09 -2.18 0.75; O 3.00 -2.16 -1.41; Si 3.43 -2.02 0.13"}}}, "run_times": ["r²SCAN+rVV10 relaxation and vibrations of the free gas, in VASP (2 atoms): 303 s on 16 vCPUs (Intel Xeon).", "single points in r²SCAN+rVV10, then rev-vdW-DF2, then r²SCAN, then PBE0-D3(BJ), in VASP, 16 runs (2 to 110 atoms): 176 to 1,793 s each on 16 vCPUs (AMD EPYC, Intel Xeon).", "r²SCAN+rVV10 relaxation of the film alone, in VASP, 9 runs (108 atoms): 242 to 498 s each on 16 vCPUs (AMD EPYC, Intel Xeon).", "the search for sites and paths with the learned potential PET-MAD-S 1.6, 5 runs (110 atoms): 1,861 to 5,199 s each on 16 vCPUs (AMD EPYC, Intel Xeon).", "r²SCAN+rVV10 relaxation of the gas at a site, in VASP, 18 runs (110 atoms): 151 to 523 s each on 16 vCPUs (AMD EPYC, Intel Xeon).", "r²SCAN+rVV10 search for the saddle at a top, in VASP, 13 runs (110 atoms): 341 to 1,339 s each on 16 vCPUs (AMD EPYC, Intel Xeon).", "r²SCAN+rVV10 relaxations from both sides of the highest top, in VASP, 5 runs (110 atoms): 1,356 to 2,119 s each on 16 vCPUs (AMD EPYC, Intel Xeon).", "single points in r²SCAN+rVV10, in VASP, 10 runs (108 atoms): 191 to 614 s each on 16 vCPUs (AMD EPYC, Intel Xeon).", "r²SCAN+rVV10 vibrations of the gas in the held film, in VASP, 10 runs (110 atoms): 671 to 1,140 s each on 16 vCPUs (AMD EPYC, Intel Xeon)."]}